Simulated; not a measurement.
{"formula": "HfCu4In", "space_group": "F-43m", "property": "plasma frequency and Fermi velocity", "method": {"name": "r²SCAN", "program": "The DFT code and BoltzTraP2 26.3.1", "known_error": "In our tests on 28 metals, its plasma frequencies missed the measured ones by 13% in the median and were mostly too high, most of all in the magnets Fe and FeSn, at 1.7 and 2.6 times the measured."}, "notes": ["BoltzTraP2 interpolated the bands from 84 irreducible k-points. The sums over the Fermi surface are at 300 K, without spin–orbit coupling. The plasma frequency is Drude's, unscreened. All electrons are taken to have one mean free path λ, which isn't calculated. Correlations that make electrons heavier are left out."], "values": {"plasma_frequency_eV": 3.88, "rms_fermi_velocity_1e5_m_per_s": 4.06, "resistivity_times_mean_free_path_1e-16_ohm_m2": 14.3}, "structure": {"cell": {"a": 7.013}, "sites": [["Hf", "4a", 0, 0, 0], ["Cu", "16e", 0.6254, 0.6254, 0.6254], ["In", "4c", 0.25, 0.25, 0.25]], "relaxed_in": "r²SCAN", "starting_structure": "a calculated one from the Alexandria database"}, "ground_state": {"method": "r²SCAN", "program": "dft", "energy_above_hull_meV_per_atom": 18, "magnetic_order": "none"}, "notes_on_the_results": {"notes": ["On their own k-mesh, these sums have 0.50 states per eV and atom at the Fermi level."]}, "run_times": {"this_property": ["r²SCAN single point with band energies, 3 runs (6 atoms, 8×8×8 k-mesh): from 10 s (bands at 45 k-points) to 34 s (bands at 320 k-points) on 4 vCPUs (AMD EPYC), summing to 57 s.", "BoltzTraP2, band interpolation and Boltzmann transport, 2 runs (6 atoms, 3 bands): 6 s (45 irreducible k-points) and 6 s (84 irreducible k-points) on 4 vCPUs (AMD EPYC).", "Together these used 4.6 vCPU-minutes."]}}